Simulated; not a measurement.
{"formula": "KUH2Cl8", "space_group": "P-1", "property": "magnetic ground state among collinear orders", "method": {"name": "r²SCAN+rVV10", "program": "dft", "known_error": "On compounds of Ce, Yb and the actinides in our tests, it told rightly whether a magnet has a net moment or is an antiferromagnet in 29 of 41, and gave moments to 30 of 43 that have no magnetic order. Its competing phases and elements may have used any of our builds. Put on one zero, their energies agreed within 0.13 meV per atom in nine of ten, but about one magnetic run in fifty ended in another state."}, "notes": ["The moments are spins alone, and a site's is that within a sphere whose radius is about 0.4 of its atom's shortest bond.", "A label such as Cl1 counts that element's sites, in the structure's order.", "The values with spin–orbit coupling rest on a further run, with no atom moved and the spins started along c. All the others leave it out. A small change in an actinide's spin doesn't show that the coupling matters little.", "A partly filled 5f shell has several states in r²SCAN, and a calculation can end in one that is up to 0.1 eV per atom above the lowest, with another gap and another ranking of the magnetic orders. In our tests against measurement, r²SCAN bound uranium's fluorides and chlorides too strongly, by 0.06 to 0.24 eV per atom, and most at its highest valences.", "The moments on uranium are the spins alone, without the orbital moment, which opposes the spin and is usually as large or larger. The real moments on uranium, and their order, may be quite different, or they may vanish.", "r²SCAN puts the filled 5f levels of uranium too high and the empty ones too low, so the real gap may be much wider than r²SCAN's, as it was by 1.5 to 2 eV in our tests of three dioxides.", "With spin–orbit coupling a gap in r²SCAN+rVV10 is usually too narrow, so it needn't be nearer the real one than the gap without."], "caution": "Some of these results are doubtful; see the notes after them.", "structure": {"cell": {"a": 6.331, "b": 7.645, "c": 7.197, "alpha": 73.13, "beta": 87.34, "gamma": 82.45}, "sites": [["K", "1a", 0, 0, 0], ["U", "1g", 0, 0.5, 0.5], ["H", "2i", 0.328, 0.3179, 0.1169], ["Cl", "2i", 0.205, 0.1813, 0.587], ["Cl", "2i", 0.1774, 0.5821, 0.1616], ["Cl", "2i", 0.2859, 0.6221, 0.6348], ["Cl", "2i", 0.4013, 0.1534, 0.1079]], "relaxed_in": "r²SCAN+rVV10", "starting_structure": "a calculated one from the Alexandria database"}, "values": {"magnetic_order": "ferromagnetic", "kind_of_order_is_decided_in_this_method": false, "net_moment_μB_per_formula_unit": 1.0, "magnetisation_T": 0.035, "site_moments_μB": {"U": 1.08, "Cl1": -0.04, "Cl3": -0.04}, "with_spin_orbit": {"sizes_of_spin_moments_μB": {"U": 0.99}, "net_spin_moment_μB_per_formula_unit": 0.93}, "without_it_on_the_same_k_points": {"sizes_of_spin_moments_μB": {"U": 1.08}, "net_spin_moment_μB_per_formula_unit": 1.0}, "list_of_orders": [{"order": "spins opposed in none of the U–U pairs at 6.33 Å, all at 7.20 Å and all at 7.64 Å", "energy_meV_per_magnetic_atom": -0.1}, {"order": "spins opposed in none of the U–U pairs at 6.33 Å, all at 7.20 Å and none at 7.64 Å", "energy_meV_per_magnetic_atom": -0.1}, {"order": "spins opposed in all of the U–U pairs at 6.33 Å, all at 7.20 Å and all at 7.64 Å", "energy_meV_per_magnetic_atom": 0.0}, {"order": "spins opposed in all of the U–U pairs at 6.33 Å, all at 7.20 Å and none at 7.64 Å", "energy_meV_per_magnetic_atom": 0.0}, {"order": "parallel spins", "energy_meV_per_magnetic_atom": 0}]}, "ground_state": {"method": "r²SCAN+rVV10", "program": "dft", "energy_above_hull_meV_per_atom": 19}, "notes_on_the_results": {"notes": ["By their coarse meshes of k-points, the list's energies can be several meV off.", "The lowest orders that were compared lie within 1 meV per magnetic atom of each other, so in this method the crystal would order only below about 10 K, if at all, unless other pairs of spins couple more strongly.", "The magnetic order is undecided, since the lowest states are too close to rank with confidence. One of them has opposed spins and no net moment, and the values are for another.", "No state is clearly lower than this one, of those found from 13 collinear starts. The list's distances and energies, per U, are from rougher runs with fewer k-points, on the structure relaxed from parallel spins. With the full k-points, and relaxed only where that promised a gain, the best other state lies 0.1 meV per U lower. That is so slight that parallel spins are shown by convention. The gap depends on the order: in r²SCAN+rVV10 and on the same k-points, another state, with opposed spins and no net moment, has a gap that is 0.05 eV wider. The list leaves out further states, from 0.0 up."]}}